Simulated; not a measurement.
{"property": "binding of a point defect to a dislocation", "host": "InP", "host_structure": "zinc-blende", "dislocation": "Lomer edge dislocation", "burgers_vector": "1/2⟨110⟩, 4.18 Å long", "line": "⟨110⟩", "glide_plane": "{001}", "core": "In core", "form": "5/7 ring (rings as seen along the line)", "defect": "O in place of P", "series": ["Substitutes for P, and its vacancy, at the Lomer edge dislocation (In core) in InP, by defect", "O in place of P at the dislocations of InP, by dislocation"], "definition": "The defect's energy in the perfect crystal less that at its best place found at the core, each over the same cell without it, so that a positive value means attraction. The defect is defined by the atoms added and removed, and may take any shape. The main value has the Fermi level at the middle of each method's own gap, and on each side the charge that HSE06 makes stable there, among those found. The cores' own bands keep their filling.", "cell": "A periodic cell of 560 atoms, 16.7 Å long along the line, has two straight dislocations of opposite sign. Each lies 21 Å from the nearest other, and the cell was strained to cancel its mean stress, except along the line. The two cores are chemically unlike, and can carry opposite charges, which shifts each one's electrostatic potential. One dislocation takes the defect.", "method": "Plane-wave PAW DFT in our DFT code, at 0 K, with no vibrations or spin–orbit coupling. Every run has a cutoff of 330 eV (the middle of its fade, and below the program's default for many elements) and Gaussian smearing of 0.01 eV. r²SCAN relaxed the structures, at its own lattice. The values in HSE06 and a dielectric-dependent r²SCAN hybrid (10.3% exact exchange, which is 1/ε∞ in r²SCAN) are single points on those. Each supercell's energy follows our DFT code's search for lower electronic states, magnetic ones included. The reference is a perfect supercell of 576 atoms with the same length along the line. Forces are under 0.02 eV/Å, at the k-point (¼, ¼, ¼). Charged cells have Kumagai and Oba's correction, with r²SCAN's static permittivity (a mean of 12.7), and the two cells are aligned by the potential at the atoms farthest from the cores. A charge counts only where our own test finds its carriers bound to the defect, and not spread through the cell or along a core. A carrier that only a hybrid's own relaxation would trap is missed.", "search": "At the core the learned potential PET-MAD made 55 relaxations, from unlike sites and from random leaps. At each charge of the main search another learned potential relaxed 35 starts. DFT relaxed 17 structures: the lowest of those and some sites picked for their strain or bonding, and at other charges its own lowest and some with a bond opened. The perfect crystal was searched likewise, with 8 in DFT.", "known_errors": "This kind of calculation missed its small check against measurements. In Si, r²SCAN binds neutral O 44% and neutral B 90% more strongly than measured, and neutral Au 53% more weakly, though measurements average over sites. A weaker check of sites, mostly against images of nitride alloys, passed with 9 of 10: in eight cases in GaN, AlN and diamond (four from one experiment) r²SCAN puts the solute on the observed side of the core, as its size alone would, and in GaN it picks the dislocation that gathers more Al, but not the one that gathers more Mg. Binding energies in other hosts, and the charge levels, are unchecked. In 15 repeats, a cell with 1.8 times the atoms changed r²SCAN's binding by 0.025 eV (3%) on average, and by up to 0.08 eV (20%) for a charged dopant in GaAs. In 5, a longer line changed it by 0.016 eV (1%) on average. In 29 random cases, two searches from different seeds, one twice as wide and neither with exchanges of atoms, gave main values within 0.05 eV in 25. For a vacancy and an interstitial in SiC they differed by 0.6 and 0.7 eV (19 and 66%). In 6 cases the energy at some charge differed by over 0.1 eV, so the other charges and the levels are less sure. On 67 bindings in 14 semiconductors, r²SCAN in VASP differed by 0.024 eV (2%) on average, and at most by 0.18 eV (43%), for Cu in InP. That leaves out five in which VASP ended in another spin state, and those in which it gave no value. In 58 tests of r²SCAN, PBEsol and RPBE on small cells, these settings gave forces within 0.5% of those at 600 eV with the default cores.", "doubts": ["A charged defect's binding here includes the electrostatic potential of a charged line, which depends on the distance to the other core, and in a real crystal on its screening.", "Some of these results are doubtful; see the notes after them."], "charge": {"at_the_core": 1, "in_the_perfect_crystal": 1}, "binding_energy_eV": {"r²SCAN": 1.62, "HSE06": 1.7, "dielectric-dependent r²SCAN hybrid": 1.7}, "by_charge": {"+3": {"r²SCAN at the core": "4 In at 2.19–2.41 Å, 0.0 μB, but not stable while the clean core is neutral, so the core itself may hold these carriers", "r²SCAN in the perfect crystal": "not calculated"}, "+2": {"r²SCAN at the core": "4 In at 2.19–2.40 Å, 1.0 μB, but not stable while the clean core is neutral, so the core itself may hold these carriers", "r²SCAN in the perfect crystal": "not calculated"}, "+1": {"r²SCAN at the core": "4 In at 2.18–2.38 Å, 0.0 μB", "r²SCAN in the perfect crystal": "4 In at 2.35–2.36 Å, 0.0 μB", "binding_eV": {"r²SCAN": 1.62, "HSE06": 1.7}}, "0": {"r²SCAN at the core": "leaves electrons in a band", "r²SCAN in the perfect crystal": "4 In at 2.30–2.31 Å, 1.0 μB"}, "−1": {"r²SCAN at the core": "leaves electrons in a band", "r²SCAN in the perfect crystal": "4 In at 2.27 Å, 0.0 μB, and metastable, as freeing carriers to a band gains 0.11 eV"}, "−3": {"r²SCAN at the core": "not calculated", "r²SCAN in the perfect crystal": "leaves electrons in a band"}}, "charge_levels": {"about": "Transitions between the charges that count, in eV above the perfect crystal's valence edge, so with no shallow, hydrogen-like ones. HSE06 has only the charges that r²SCAN makes stable in or near its gap, at the core or in the crystal. The core's are given only within the window in which the clean core stays neutral, as judged by the clean array's bands and by opening a bond to trap two carriers.", "r²SCAN": {"crystal's_gap": 1.03, "in_the_perfect_crystal": {"+1/0": 0.87}, "window": [0.37, 0.61], "at_the_core": "none found", "binding_eV_with_the_Fermi_level_at_the_window's_ends": [1.62, 1.62]}, "HSE06": {"crystal's_gap": 1.36, "in_the_perfect_crystal": {"+1/0": 1.14}, "window": [0.59, 0.91], "at_the_core": "none found", "binding_eV_with_the_Fermi_level_at_the_window's_ends": [1.7, 1.7]}}, "by_place": {"about": "r²SCAN's binding at each unlike place that it relaxed, with the charge +1 there and in the perfect crystal. ", "columns": ["x from the core's middle (Å)", "y", "the clean site's volume (% over the crystal's)", "nearest atoms", "binding (eV)"], "rows": [[-1.8, -3.5, -5.5, "4 In at 2.18–2.38 Å", 1.62], [0.0, -6.4, -5.9, "4 In at 2.24–2.33 Å", 1.2], [-2.4, 0.2, 1.1, "3 In at 2.15–2.18 Å"], [-10.3, -9.0, -0.3, "4 In at 2.29–2.37 Å", 0.07, "between the dislocations"], [0.0, 3.3, 22.1, "2 In at 2.05 Å", -0.03]]}, "structures_in_r²SCAN": {"about": "Of the main states. Atoms are given in Å from the guest, with z along the line, and at the core y normal to {001}. The crystal's nearest neighbours are 2.56 Å apart. A Löwdin charge depends on its basis, and suits only a comparison of the two places.", "clean_core": {"period_ang": 4.18, "in_8.35_ang_of_line": {"rings_of_3_4_5_or_7_atoms": {"5": 4, "7": 4}, "atoms_without_their_four_usual_neighbours": {"In bonded to 1 In and 3 P": 4}}, "shortest_and_longest_bonds_ang": {"In–P": [2.47, 2.79], "In–In": [2.74, 2.74]}, "least_and_greatest_bond_angle_deg": [99, 133]}, "at_the_core": {"ang_from_the_core's_middle": 4.0, "side": "the extra half-plane's (compressed)", "clean_site's_Voronoi_volume_percent_over_the_crystal's": -5.5, "clean_site's_neighbours": {"In": 4}, "electron's_potential_energy_at_the_clean_site_over_the_far_atoms'_eV": 0.87, "nearest_atoms": "4 In at 2.18–2.38 Å", "ang_off_its_site": 0.19, "host_atoms_that_moved_over_0.3_bonds": 0, "Lowdin_charge_e": -0.72, "moment_added_to_the_cell_muB": 0.0, "charge_correction_eV": 0.06, "atoms": ["O 0.00 0.00 0.00", "In -1.85 -1.15 0.00", "In 1.75 -1.35 0.00", "In 0.47 1.37 1.89", "In 0.47 1.37 -1.89", "P 3.79 0.07 0.00", "P -3.76 0.46 0.00", "P 1.79 -2.77 2.08", "P 1.79 -2.77 -2.08", "P -2.17 -2.63 -2.05", "P -2.17 -2.63 2.05", "P -1.21 3.26 -2.03", "P -1.21 3.26 2.03", "In 3.22 1.43 2.05", "In 3.22 1.43 -2.05", "P -0.12 0.17 4.10", "P -0.12 0.17 -4.10", "In -3.46 1.90 -2.11", "In -3.46 1.90 2.11"]}, "in_the_perfect_crystal": {"nearest_atoms": "4 In at 2.35–2.36 Å", "ang_off_its_site": 0.0, "host_atoms_that_moved_over_0.3_bonds": 0, "Lowdin_charge_e": -0.72, "moment_added_to_the_cell_muB": 0.0, "charge_correction_eV": 0.06, "atoms": ["O 0.00 0.00 0.00", "In 0.00 -2.35 0.00", "In 2.22 0.78 0.00", "In -1.11 0.78 -1.93", "In -1.11 0.78 1.93", "P 1.18 -3.32 -2.06", "P -1.17 3.34 -2.03", "P 1.18 -3.32 2.06", "P -3.54 -0.01 -2.03", "P 3.53 -0.01 -2.06", "P 3.53 -0.01 2.06", "P -1.17 3.34 2.03", "P -3.54 -0.01 2.03", "P 2.35 3.35 0.00", "P -2.37 -3.33 0.00", "P 0.01 -0.01 -4.10", "P 0.01 -0.01 4.10"]}}, "notes_on_the_results": {"doubts": ["So whatever happens over about 5 Å from a core may owe more to the cell than to a lone dislocation."]}, "run_times": ["r²SCAN relaxation of the host alone in the dipole's cell, with a search for lower electronic states, in our DFT code (560 atoms): 52 s on one H200.", "a search of a defect's sites and shapes, with the learned potential PET-MAD, 2 runs (560 to 576 atoms): 175 to 382 s each on 16 vCPUs (AMD EPYC).", "r²SCAN relaxation of the defect in the dipole's cell, with a search for lower electronic states, in our DFT code, 17 runs (560 atoms): 48 to 153 s each on one H100.", "relaxations with a learned potential, and not DFT, 9 runs (560 to 576 atoms): 3 to 11 s each on one shared H100.", "r²SCAN relaxation of the host after the guest has left, in the dipole's cell, with a search for lower electronic states, in our DFT code (560 atoms): 67 s on one H100.", "HSE06 single point of the defect in the dipole's cell, with a search for lower electronic states, in our DFT code, 3 runs (560 atoms): 126 to 129 s each on one H100.", "HSE06 single point of the host alone in the dipole's cell, with a search for lower electronic states, in our DFT code (560 atoms): 99 s on one H200.", "r²SCAN relaxation of carriers that the clean core traps, in the dipole's cell, with a search for lower electronic states, in our DFT code (560 atoms): 52 s on one H200.", "HSE06 single point of carriers that the clean core traps, in the dipole's cell, with a search for lower electronic states, in our DFT code (560 atoms): 107 s on one H100.", "r²SCAN relaxation of carriers that the clean core traps, in the dipole's cell, with a search for lower electronic states, in our DFT code (560 atoms): 63 s on one H100.", "dielectric-dependent r²SCAN hybrid single point of the defect in the dipole's cell, with a search for lower electronic states, in our DFT code (560 atoms): 155 s on one H100.", "dielectric-dependent r²SCAN hybrid single point of the host alone in the dipole's cell, with a search for lower electronic states, in our DFT code (560 atoms): 132 s on one H200.", "r²SCAN relaxation of the host alone in the perfect supercell, with a search for lower electronic states, in our DFT code (576 atoms): 46 s on one H100.", "r²SCAN relaxation of the defect in the perfect supercell, with a search for lower electronic states, in our DFT code, 8 runs (576 atoms): 48 to 127 s each on one H100.", "HSE06 single point of the defect in the perfect supercell, with a search for lower electronic states, in our DFT code, 3 runs (576 atoms): 133 to 138 s each on one H100.", "HSE06 single point of the host alone in the perfect supercell, with a search for lower electronic states, in our DFT code (576 atoms): 111 s on one H200.", "dielectric-dependent r²SCAN hybrid single point of the defect in the perfect supercell, with a search for lower electronic states, in our DFT code (576 atoms): 166 s on one H100.", "dielectric-dependent r²SCAN hybrid single point of the host alone in the perfect supercell, with a search for lower electronic states, in our DFT code (576 atoms): 148 s on one H200."]}